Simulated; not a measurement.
{"formula": "TlAc(PO4)2", "space_group": "R-3", "property": "refractive index and optical absorption", "method": {"name": "r²SCAN by independent particles, moved to HSE06's gap, without excitons, local fields, phonons or spin–orbit coupling", "program": "dft", "known_error": "In our tests on 54 crystals with direct gaps over 1.2 eV, it missed the refractive index measured below the gap by 3% on average, while Abbe numbers were about a quarter too high, and absorption near the edge was often only half the measured."}, "notes": ["If p, d or f levels of Tl form a band edge, spin–orbit coupling mixes them, which can brighten a weak or forbidden transition, though not one that parity forbids, and can shrink the spread between polarisations.", "The remaining notes are on the crystal's structure and ground state.", "The gap in r²SCAN is typically 20 to 30% too narrow, by our tests."], "caution": "Some of these results are doubtful; see the notes after them.", "structure": {"cell": {"a": 4.914, "c": 21.681}, "sites": [["Tl", "3a", 0, 0, 0], ["Ac", "3b", 0, 0, 0.5], ["P", "6c", 0, 0, 0.2497], ["O", "6c", 0, 0, 0.1786], ["O", "18f", 0.0185, 0.3086, 0.2704]], "relaxed_in": "r²SCAN", "starting_structure": "a calculated one from the Alexandria database"}, "values": {"refractive_index_at_long_wavelengths": 1.85, "electronic_permittivity": 3.42, "refractive_index_at_589_nm": 1.88, "refractive_index_at_589_nm_by_polarisation": {"across c": 1.87, "along c": 1.89}, "birefringence_at_long_wavelengths": 0.009, "birefringence_at_589_nm": 0.013, "abbe_number": 41, "onset_of_direct_absorption_at_1_per_μm_eV": 4.85, "onset_above_band_gap_eV": 0.31, "onset_of_direct_absorption_at_10_per_μm_eV": 5.09, "direct_absorption_at_589_nm_per_μm": 0, "efficiency_of_an_ideal_solar_cell_0.5_μm_thick_by_direct_absorption_percent": 0.0}, "ground_state": {"method": "r²SCAN", "program": "dft", "energy_above_hull_meV_per_atom": 32, "magnetic_order": "none"}, "notes_on_the_results": {"notes": ["Every transition is moved up by 1.14 eV, which makes the least direct gap 4.67 eV, as in HSE06. The band gap in HSE06 is 4.54 eV, and without phonons nothing is absorbed between the two.", "The transition across r²SCAN's least direct gap, at Γ, is weak: its Kane energy 2|p|²/m is 0.12 eV, as a mean over polarisations (0.18 across c and 0.00 along c). That is summed over the 2 transitions within about 0.03 eV of the lowest. The first transition at that point whose mean Kane energy is 1 eV or more lies 1.08 eV higher.", "Some polarisation reaches 1 per μm at 4.84 eV, and at 4.93 eV all of them do, a spread of 0.10 eV. By axis, it is first reached at 4.84 eV across c and 4.93 eV along c.", "Up to 12 eV, the mean ε₂, smoothed by 0.1 eV, has peaks of 2.6 at 5.5 eV, 2.4 at 6.9 eV, 1.3 at 7.8 eV and 4.7 at 10.0 eV.", "Spin–orbit coupling, which is left out, narrows the least direct gap by 0.06 eV, and may move the onsets by as much.", "The onsets share the error of HSE06's gap. In our tests on crystals other than halides to which it gave 4 to 6 eV, HSE06 missed 14 measured band gaps by 0.4 eV on average, nearly always too narrow, and 28 edges of absorption by as much, either way."]}, "run_times": {"this_property": ["HSE06 single point with band energies (12 atoms, 32 k-points, bands at 1 k-point): 12 s on 16 vCPUs (Intel Xeon).", "r²SCAN single point with independent-particle optics, 2 runs (12 atoms, 108 k-points): 9 s (1 k-point for the optics, 33 empty bands) and 21 min (47 empty bands, k·p interpolation between the k-points) on 4 vCPUs (Intel Xeon).", "Together these used 90 vCPU-minutes."]}}